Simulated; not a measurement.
{"formula": "Mg3In7", "space_group": "C2/m", "property": "optical response and colour of a metal", "method": {"name": "r²SCAN", "program": "dft", "known_error": "In our tests on 21 metals, its reflectance near 633 nm missed the measured one by 4 percentage points in the median, but by 19 to 28 in copper, TiN and AuAl₂, and in an earlier test by 38 in VN."}, "notes": ["The spectrum is that of independent particles, without local fields or spin–orbit coupling. The free electrons' damping isn't calculated, but taken as 0.1 eV. The transitions between bands are smeared by 0.1 eV, and their lifetimes, which would smooth peaks and dips, are left out.", "A reflectance is a flat surface's at normal incidence, and the colour is that of its mirror reflection in daylight. They and ε are means over polarisations. The film is free-standing and has that mean ε, and the sunlight is AM1.5G. The sphere is far smaller than the wavelength, and a value for a range is a mean over photon energy.", "The lowest plasmon is taken as the first energy at which ε₁ rises through zero with an ε₂ under 2, or under 5 if that zero is sharp. The strongest peak of energy loss can lie far higher. Over 8 eV ε₁ often grazes zero, so the plasmon can be many eV wide, and another zero could have counted. Its energy hasn't been tested against measurement."], "structure": {"cell": {"a": 16.612, "b": 4.594, "c": 6.44, "beta": 102.64}, "sites": [["Mg", "2a", 0, 0, 0], ["Mg", "4i", 0.197, 0, 0.6026], ["In", "2c", 0, 0, 0.5], ["In", "4i", 0.2029, 0, 0.11], ["In", "4i", 0.3944, 0, 0.6954], ["In", "4i", 0.4035, 0, 0.1958]], "relaxed_in": "r²SCAN", "starting_structure": "a calculated one from the Alexandria database"}, "values": {"unscreened_plasma_energy_of_free_electrons_eV": 7.73, "least_unscreened_plasma_energy_over_polarisations_eV": 7.23, "polarisation_of_plasmon_and_onset": "none, as they are those of the mean ε", "lowest_plasmon_eV": 11.34, "interband_onset_eV": null, "reflectance_percent": {"450 nm": 89, "550 nm": 89, "633 nm": 89, "650 nm": 89}, "permittivity_at_633_nm": {"ε1": -41, "ε2": 17}, "interband_ε2": {"0.5 eV": 169, "0.75 eV": 124, "1 eV": 80, "1.25 eV": 49, "1.5 eV": 35, "2 eV": 15, "3 eV": 4.5, "5 eV": 0.95}, "plasmonic_quality_−ε1/ε2_at_633_nm": 2.4, "colour_CIELAB": {"L*": 96, "a*": 0, "b*": 0, "C*": 0}, "sunlight_absorbed_by_an_opaque_piece_percent": 11, "daylight_through_a_10_nm_film_percent": 14, "width_of_hyperbolic_range_eV": 0.0, "absorption_of_a_small_sphere_in_water_um2_per_um3": {"400 to 700 nm": 3.8, "700 to 1350 nm": 1.0}, "mean_interband_ε2_from_800_to_2500_nm": 85}, "ground_state": {"method": "r²SCAN", "program": "dft", "energy_above_hull_meV_per_atom": 18, "magnetic_order": "none"}, "notes_on_the_results": {"notes": ["The free electrons' plasma energy is 7.73 eV (8.0 along b, 7.9 at 22° from c and 7.2 at 34° from a). With the transitions between bands, the lowest plasmon lies at 11.34 eV, where the mean ε₁ rises through zero and ε₂, with the free electrons' part, is 0.08.", "The mean ε₂ of the transitions between bands is already over 1 at 0.3 eV, the lowest energy that is looked at, so no onset is given. A clear window, in which it stays under 1 just above the plasmon, is looked for only where the plasmon lies under 5 eV.", "At 633 nm, depending on the polarisation, the reflectance runs from 88 to 90%, a contrast of 2 points.", "The absorption of a small sphere of it in water has no strong, clear peak between 0.5 and 5 eV, but rises to 82 μm² per μm³ by 5 eV. The sphere's plasmon needs ε₁ near −3.5 and a small ε₂."]}, "run_times": {"this_property": ["r²SCAN single point with independent-particle optics (10 atoms, 280 k-points, 140-point k-mesh for the optics, 131 bands, k·p interpolation between the k-points): 57 s on 16 vCPUs (AMD EPYC)."]}}